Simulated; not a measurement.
{"formula": "Sc5SnBi4", "space_group": "I4/m", "property": "orbital make-up of the electronic states", "method": {"name": "r²SCAN+rVV10, with Löwdin's projections of the states", "program": "our DFT code", "known_error": "In our tests on 61 crystals, our DFT code and VASP agreed within 0.05 eV on a centre and 1 point on a share nine times in ten, but another choice of orbitals often changes a share by 10 to 60% of itself, and typically moves a centre by 0.1 eV, or by 0.3 for an early metal's d and 0.7 for a metal's p."}, "notes": ["Our DFT code projects the states on free atoms' orbitals, made orthogonal by Löwdin's method, and our own script averages over energy, so counts and shares are approximate.", "A shell's centre is the mean energy of the middle 80% of its filled states, over all its element's atoms, and its marks are the means around their 10% and 90% points. Its count includes its share of the bonds, so a formally empty shell has one too.", "Energies are from the Fermi level, and states are counted down to −17 eV. A shell may have gaps between its marks, so its centre is a mean and needn't be a level. Weight in a distant band can pull a mark far out, and the centre too.", "Densities of states are of both spins, and are converged to about 5%, except beside narrow peaks and in dips. Those at the Fermi level are averaged over about 0.1 eV, so beside a steep edge they take in its tail.", "The rest of the states lies in shells that aren't named, such as most elements' outer s, or in no orbital, as between the atoms. Most metals' empty p shells aren't projected on, so their neighbours' counts and shares take in part of that weight.", "The d shell of Sc is wide enough to take in part of the neighbours' states, so its weight in the filled states and at the Fermi level can be too high.", "These states are calculated without spin–orbit coupling, which would split Bi 6p and Sn 5p."], "structure": {"cell": {"a": 9.426, "c": 5.963}, "sites": [["Sc", "2a", 0, 0, 0], ["Sc", "8h", 0.205, 0.4009, 0], ["Sn", "2b", 0, 0, 0.5], ["Bi", "8h", 0.098, 0.6993, 0]], "relaxed_in": "r²SCAN+rVV10", "starting_structure": "a calculated one from the Alexandria database"}, "values": {"filled_shells": {"Sc 3d": {"electrons_per_atom": 1.8, "centre_eV": -1.57, "lower_mark_eV": null, "upper_mark_eV": -0.4}, "Sn 5s": {"electrons_per_atom": 1.5, "centre_eV": -7.01, "lower_mark_eV": -7.1, "upper_mark_eV": -5.0}, "Sn 5p": {"electrons_per_atom": 3.3, "centre_eV": -1.38, "lower_mark_eV": -3.4, "upper_mark_eV": -0.3}, "Bi 6s": {"electrons_per_atom": 1.7, "centre_eV": -10.68, "lower_mark_eV": -11.2, "upper_mark_eV": -9.6}, "Bi 6p": {"electrons_per_atom": 3.9, "centre_eV": -2.15, "lower_mark_eV": -3.6, "upper_mark_eV": -0.8}}, "states_at_the_fermi_level_per_eV_per_atom": 0.25, "mean_states_per_eV_per_atom_in_ranges_from_the_fermi_level": {"−1.5 to 0 eV": 0.88, "−0.3 to 0 eV": 0.38, "0 to 0.3 eV": 0.18, "0 to 1.5 eV": 0.31}, "shares_at_the_fermi_level_percent": {"Sc 3d": 47, "Bi 6p": 30, "Sn 5p": 19, "the rest": 2}, "states_at_the_fermi_level_per_eV_per_atom_of_its_element": {"Sc 3d": 0.24, "Sn 5s": 0.003, "Sn 5p": 0.48, "Bi 6s": 0.002, "Bi 6p": 0.19}}, "ground_state": {"method": "r²SCAN+rVV10", "program": "our DFT code", "energy_above_hull_meV_per_atom": 54, "magnetic_order": "none"}, "notes_on_the_results": {"notes": ["Part of Sc 3d lies far down, among the s bands, which pull its lower mark down to −5.6 eV, so that isn't given as a value.", "Within 1.5 eV of the Fermi level the density of states, per eV and atom and averaged over about 0.1 eV, is highest (1.46) at −1.20 eV. It stays above half of that from −1.78 to −0.53 eV, which reaches beyond those 1.5 eV. Within 1.5 eV of the Fermi level it is lowest (0.16) at +0.35 eV."]}, "run_times": {"this_property": ["Our DFT code, r²SCAN+rVV10 single point with density of states (10 atoms, 7×7×7 k-mesh, 13×13×13 k-mesh for the density of states): 45 s on 16 vCPUs (AMD EPYC)."]}}